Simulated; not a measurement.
{"formula": "Hf3Ru2", "space_group": "P4/mmm", "property": "electric field gradients and quadrupole couplings", "method": {"name": "r²SCAN", "program": "dft", "known_error": "In our tests on 74 crystals, 83 quadrupole couplings of various elements lay typically 10% from the measured ones, and within 25% four times in five, though small ones can be far off."}, "notes": ["Spin–orbit coupling is left out, which can move the gradients at and beside Hf. In our tests it moved some heavy elements' by next to nothing, and Bi's in Bi₂Se₃ by over half."], "caution": "Some of these results are doubtful; see the notes after them.", "values": {"sites": null}, "structure": {"cell": {"a": 3.232, "c": 17.114}, "sites": [["Hf", "1a", 0, 0, 0], ["Hf", "1d", 0.5, 0.5, 0.5], ["Hf", "2g", 0, 0, 0.1892], ["Hf", "2g", 0, 0, 0.3776], ["Ru", "2h", 0.5, 0.5, 0.0943], ["Ru", "2h", 0.5, 0.5, 0.2827]], "relaxed_in": "r²SCAN", "starting_structure": "a calculated one from the Alexandria database"}, "ground_state": {"method": "r²SCAN", "program": "dft", "energy_above_hull_meV_per_atom": 24, "magnetic_order": "none"}, "notes_on_the_results": {"notes": ["The gradients are for atoms at rest. Vzz is the tensor's principal value of largest size, in 10²¹ V/m², and η its asymmetry. C_Q is the size of eQVzz/h, for ¹⁷⁷Hf, which has spin 7/2 and Q = +3370 mb (Stone, IAEA, INDC(NDS)-0833, 2021). A site's number counts its element's sites in the structure's order. None is given as a value, since a gradient at Hf didn't settle.", "The gradient at Hf1 didn't settle, since its Vzz of about −0.33 changes by 0.13 on a coarser mesh of k-points.", "At Hf2, Vzz = +14.1 along c and η = 0, so ¹⁷⁷Hf has C_Q = 1151 MHz and its highest NQR line at 247 MHz.", "The gradient at Hf3 didn't settle, since its Vzz of about −0.33 changes by 0.10 on a coarser mesh of k-points.", "At Hf4, Vzz = +1.89 along c and η = 0, so ¹⁷⁷Hf has C_Q = 154 MHz and its highest NQR line at 33.0 MHz.", "Vzz at other sites: Ru1 −0.28, Ru2 under 0.005 in size.", "At another element's site that isn't called unsure, a coarser mesh of k-points may change the gradient by up to a quarter, or by 0.04 × 10²¹ V/m² where it is small."]}, "run_times": {"this_property": ["r²SCAN single point with electric field gradients (10 atoms, 2,166 k-points): 29 s on 16 vCPUs (AMD EPYC).", "r²SCAN single point with electric field gradients (10 atoms, 1,024 k-points): 46 s on 4 vCPUs (AMD EPYC).", "Together these used 11 vCPU-minutes."]}}